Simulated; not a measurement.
{"formula": "Cu2MnTi3S8", "space_group": "R-3m", "property": "plasma frequency and Fermi velocity", "method": {"name": "r²SCAN", "program": "The DFT code and BoltzTraP2 26.3.1", "known_error": "In our tests on 28 metals, its plasma frequencies missed the measured ones by 13% in the median and were mostly too high, most of all in the magnets Fe and FeSn, at 1.7 and 2.6 times the measured."}, "notes": ["BoltzTraP2 interpolated the bands from 670 irreducible k-points. The sums over the Fermi surface are at 300 K, without spin–orbit coupling. The plasma frequency is Drude's, unscreened. All electrons are taken to have one mean free path λ, which isn't calculated. Correlations that make electrons heavier are left out.", "These are the figures of the magnetic order that is given, and can change much with that order.", "The remaining notes are on the crystal's structure and ground state.", "Without a U, r²SCAN can turn an insulating sulfide or selenide with moments into a metal, as r²SCAN did GaV₄S₈ in our tests, though most such metals had no gap in HSE06 either.", "r²SCAN can give a metal moments that are too large, or that the real one lacks, and can choose the wrong order."], "values": {"plasma_frequency_eV": 1.83, "rms_fermi_velocity_1e5_m_per_s": 2.85, "resistivity_times_mean_free_path_1e-16_ohm_m2": 43.7, "lowest_plasma_frequency_eV": 1.73, "highest_plasma_frequency_eV": 2.01, "resistivity_times_mean_free_path_along_best_axis_1e-16_ohm_m2": 37.7, "resistivity_times_mean_free_path_along_worst_axis_1e-16_ohm_m2": 47.4, "spin_polarisation_of_current_percent": 71}, "structure": {"cell": {"a": 7.029, "c": 17.559}, "sites": [["Cu", "6c", 0, 0, 0.3758], ["Mn", "3a", 0, 0, 0], ["Ti", "9d", 0.5, 0, 0.5], ["S", "6c", 0, 0, 0.2462], ["S", "18h", 0.1599, 0.8401, 0.087]], "relaxed_in": "r²SCAN", "starting_structure": "a calculated one from the Materials Project"}, "ground_state": {"method": "r²SCAN", "program": "dft", "energy_above_hull_meV_per_atom": 0, "magnetic_order": "ferromagnetic"}, "notes_on_the_results": {"notes": ["The plasma frequency is 1.73 eV in the ab plane and 2.01 along c, with a root mean square of 1.83.", "The resistivity times λ is 47.4 × 10⁻¹⁶ Ω m² in the ab plane and 37.7 along c, with a harmonic mean of 43.7.", "The mean plasma frequency is 1.69 eV for the majority spin and 0.69 eV for the minority spin, which add in squares. In these sums the two spins have 0.23 and 0.05 states per eV and atom, with root-mean-square velocities of 2.90 and 2.60 × 10⁵ m/s. With one relaxation time, the current's spin polarisation is 71%, in favour of the majority spin."]}, "run_times": {"this_property": ["r²SCAN single point with band energies, 8 runs (14 atoms, 8×8×8 k-mesh, spin-polarised): from 21 s (bands at 44 k-points) to 2.1 min (bands at 320 k-points) on 16 vCPUs, summing to 6.5 min.", "BoltzTraP2, band interpolation and Boltzmann transport, 4 runs (14 atoms): from 3 s (11 bands, 44 irreducible k-points) to 6 s (12 bands, 670 irreducible k-points) on 4 vCPUs (AMD EPYC), summing to 17 s.", "Together these used 1.7 vCPU-hours."]}}